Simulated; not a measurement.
{"formula": "Sc5Pt4Al", "space_group": "P4/mmm", "property": "Bader charges", "method": {"name": "r²SCAN, with Bader's analysis of the density", "program": "our DFT code", "known_error": "In our tests on over 100 crystals, our DFT code's and VASP's mean charges of an element differed by 0.01 e in the median, and by about 0.3 e at most, in perchlorates, where our DFT code's match a calculation with all the electrons."}, "notes": ["Sites are numbered by element in the order of the structure's list, and are given only where an element's atoms differ by 0.05 e or more.", "A Bader charge is not an oxidation state: in a salt it's usually smaller, and in an alloy it also counts how the atoms share the space.", "Our own script averages the atoms' charges, and gives any maximum of the density on a bond between two like atoms of a non-metal or metalloid to those atoms.", "Electrons between the atoms, as in an electride, count as an atom's unless the density has a maximum there.", "The values leave out spin–orbit coupling."], "values": {"mean_charges_e": {"Sc": 1.62, "Pt": -1.77, "Al": -1.04}, "charges_of_unlike_sites_e": {"Sc1": 1.69, "Sc2": 1.69, "Sc3": 1.52, "Pt1": -1.71, "Pt2": -1.83}, "mean_basin_volumes_Å3": {"Sc": 10.5, "Pt": 26.0, "Al": 24.1}}, "structure": {"cell": {"a": 3.302, "c": 16.553}, "sites": [["Sc", "1a", 0, 0, 0], ["Sc", "2g", 0, 0, 0.1979], ["Sc", "2g", 0, 0, 0.3928], ["Pt", "2h", 0.5, 0.5, 0.1005], ["Pt", "2h", 0.5, 0.5, 0.301], ["Al", "1d", 0.5, 0.5, 0.5]], "relaxed_in": "r²SCAN", "starting_structure": "a calculated one from the Alexandria database"}, "ground_state": {"method": "r²SCAN", "program": "our DFT code", "energy_above_hull_meV_per_atom": 73, "magnetic_order": "none"}, "run_times": {"this_property": ["Our DFT code, r²SCAN single point with Bader charges (10 atoms, 484 k-points): 25 s on 4 vCPUs (AMD EPYC)."]}}